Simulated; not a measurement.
{"formula": "SrMgAsH", "space_group": "P4/nmm", "property": "orbital make-up of the electronic states", "method": {"name": "r²SCAN, with Löwdin's projections of the states", "program": "our DFT code", "known_error": "In our tests on 61 crystals, our DFT code and VASP agreed within 0.05 eV on a centre and 1 point on a share nine times in ten, but another choice of orbitals often changes a share by 10 to 60% of itself, and typically moves a centre by 0.1 eV, or by 0.3 for an early metal's d and 0.7 for a metal's p."}, "notes": ["Our DFT code projects the states on free atoms' orbitals, made orthogonal by Löwdin's method, and our own script averages over energy, so counts and shares are approximate.", "A shell's centre is the mean energy of the middle 80% of its filled states, over all its element's atoms, and its marks are the means around their 10% and 90% points. Its count includes its share of the bonds, so a formally empty shell has one too.", "Energies are from the valence-band top, and states are counted down to −12 eV, or −17 for As 4s and As 4p. A shell may have gaps between its marks, so its centre is a mean and needn't be a level. Weight in a distant band can pull a mark far out, and the centre too.", "The shares of the highest filled and the lowest empty state are means over any states that are degenerate with them. Those within 0.3 eV can differ, since a flatter band nearby can outweigh that state.", "The empty d shell of Sr is projected on for the shares, and not for the counts.", "The d shell of Sr is wide enough to take in part of the neighbours' states, so its weight in the filled states can be too high.", "The remaining notes are on the crystal's structure and ground state.", "The gap in r²SCAN is typically 20 to 30% too narrow, by our tests."], "caution": "Some of these results are doubtful; see the notes after them.", "structure": {"origin_choice": 2, "cell": {"a": 4.278, "c": 9.008}, "sites": [["Sr", "2c", 0.25, 0.25, 0.3561], ["Mg", "2a", 0.75, 0.25, 0], ["As", "2c", 0.25, 0.25, 0.8237], ["H", "2b", 0.75, 0.25, 0.5]], "relaxed_in": "r²SCAN", "starting_structure": "a calculated one, made by putting other elements into a structure from the Materials Project or the Crystallography Open Database and relaxing it with the learned potential PET-OMat"}, "values": {"filled_shells": {"As 4s": {"electrons_per_atom": 1.8, "centre_eV": -9.8, "lower_mark_eV": -10.3, "upper_mark_eV": -7.3}, "As 4p": {"electrons_per_atom": 4.9, "centre_eV": -1.59, "lower_mark_eV": -3.4, "upper_mark_eV": -0.4}, "H 1s": {"electrons_per_atom": 1.6, "centre_eV": -2.3, "lower_mark_eV": -3.4, "upper_mark_eV": -1.5}}, "shares_within_0.3_eV_of_the_valence_band_top_percent": {"As 4p": 86, "Sr 4d": 6, "H 1s": 5, "the rest": 3}, "shares_within_0.3_eV_of_the_conduction_band_bottom_percent": {"Sr 4d": 45, "As 4s": 3, "As 4p": 2, "H 1s": 1, "the rest": 49}, "shares_of_the_highest_filled_state_percent": {"As 4p": 78, "H 1s": 14, "Sr 4d": 3, "the rest": 5}, "shares_of_the_lowest_empty_state_percent": {"Sr 4d": 48, "As 4s": 5, "As 4p": 1, "the rest": 46}}, "ground_state": {"method": "r²SCAN", "program": "our DFT code", "energy_above_hull_meV_per_atom": 10, "magnetic_order": "none"}, "notes_on_the_results": {"notes": ["The rest of the states lies in shells that aren't named, such as most elements' outer s, or in no orbital, as between the atoms. At the conduction-band bottom it is so large that the named shells are a poor description. Most metals' empty p shells aren't projected on, so their neighbours' counts and shares take in part of that weight."]}, "run_times": {"this_property": ["Our DFT code, r²SCAN single point with density of states, 2 runs (8 atoms, 108 k-points, 1,014-point k-mesh for the density of states): 4 to 11 s each on 16 vCPUs.", "Of these, the runs added for the analysis of the shells (methods run: r²SCAN) used 64 vCPU-seconds.", "Of these, the runs added for the analysis of the band edges (methods run: r²SCAN) used 2.9 vCPU-minutes.", "A calculation may also rest on runs that weren't added for it."]}}